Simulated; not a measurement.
{"formula": "MnAu3Zn2", "space_group": "P4/mmm", "property": "orbital make-up of the electronic states", "method": {"name": "r²SCAN, with Löwdin's projections of the states", "program": "our DFT code", "known_error": "In our tests on 61 crystals, our DFT code and VASP agreed within 0.05 eV on a centre and 1 point on a share nine times in ten, but another choice of orbitals often changes a share by 10 to 60% of itself, and typically moves a centre by 0.1 eV, or by 0.3 for an early metal's d and 0.7 for a metal's p."}, "notes": ["Our DFT code projects the states on free atoms' orbitals, made orthogonal by Löwdin's method, and our own script averages over energy, so counts and shares are approximate.", "A shell's centre is the mean energy of the middle 80% of its filled states, over all its element's atoms, and its marks are the means around their 10% and 90% points. Its count includes its share of the bonds, so a formally empty shell has one too.", "In our tests against measurement (in arXiv:1505.05245 and arXiv:2007.11150), r²SCAN put the d states of Zn and Cd 1.6 to 3.2 eV too high.", "Energies are from the Fermi level, and states are counted down to −12 eV, or −17 for Zn 3d. A shell may have gaps between its marks, so its centre is a mean and needn't be a level. Weight in a distant band can pull a mark far out, and the centre too.", "Densities of states are of both spins, and are converged to about 5%, except beside narrow peaks and in dips. Those at the Fermi level are averaged over about 0.1 eV, so beside a steep edge they take in its tail.", "These states are calculated without spin–orbit coupling, which would split Au 5d.", "The remaining notes are on the crystal's structure and ground state.", "r²SCAN can give a metal moments that are too large, or that the real one lacks, and can choose the wrong order."], "caution": "Some of these results are doubtful; see the notes after them.", "structure": {"cell": {"a": 3.181, "c": 9.45}, "sites": [["Mn", "1a", 0, 0, 0], ["Au", "1d", 0.5, 0.5, 0.5], ["Au", "2h", 0.5, 0.5, 0.1733], ["Zn", "2g", 0, 0, 0.3347]], "relaxed_in": "r²SCAN", "starting_structure": "a calculated one from the Alexandria database"}, "values": {"filled_shells": {"Mn 3d": {"electrons_per_atom": 5.5, "centre_eV": -3.46, "lower_mark_eV": -5.6, "upper_mark_eV": -1.9}, "Au 5d": {"electrons_per_atom": 9.8, "centre_eV": -5.13, "lower_mark_eV": -6.9, "upper_mark_eV": -3.5}, "Zn 3d": {"electrons_per_atom": 10.0, "centre_eV": -7.9, "lower_mark_eV": -8.3, "upper_mark_eV": -6.8}}, "states_at_the_fermi_level_per_eV_per_atom": 0.29, "mean_states_per_eV_per_atom_in_ranges_from_the_fermi_level": {"−1.5 to 0 eV": 0.3, "−0.3 to 0 eV": 0.29, "0 to 0.3 eV": 0.3, "0 to 1.5 eV": 0.34}, "shares_at_the_fermi_level_percent": {"Mn 3d": 19, "Au 5d": 10, "Zn 3d": 1, "the rest": 70}, "states_at_the_fermi_level_per_eV_per_atom_of_its_element": {"Mn 3d": 0.33, "Au 5d": 0.059, "Zn 3d": 0.005}}, "ground_state": {"method": "r²SCAN", "program": "our DFT code", "energy_above_hull_meV_per_atom": 10, "magnetic_order": "ferromagnetic"}, "notes_on_the_results": {"notes": ["Within 1.5 eV of the Fermi level the density of states, per eV and atom and averaged over about 0.1 eV, is highest (0.47) at +1.30 eV. Within 1.5 eV of the Fermi level it is lowest (0.29) at −0.15 eV.", "The rest of the states lies in shells that aren't named, such as most elements' outer s, or in no orbital, as between the atoms. At the Fermi level it is so large that the named shells are a poor description. Most metals' empty p shells aren't projected on, so their neighbours' counts and shares take in part of that weight."]}, "run_times": {"this_property": ["Our DFT code, r²SCAN single point with density of states (6 atoms, 484 k-points, 3,087-point k-mesh for the density of states, spin-polarised): 23 s on 16 vCPUs (AMD EPYC)."]}}